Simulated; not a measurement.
{"formula": "Ag2MnSiS4", "space_group": "I-42m", "property": "magnetic ordering temperature, exchange couplings and magnons", "method": {"name": "r²SCAN fit to collinear orders' energies, with a classical Monte Carlo", "program": "The DFT code and UppASD 6.0.2", "known_error": "On insulators in our tests, it came within a quarter of the measured ordering temperature for 8 of 17, and was mostly too high."}, "notes": ["The couplings are from the energies of collinear orders, with the relaxed crystal held. 12 runs were made, in cells of up to 32 atoms. The k-meshes have 18 to 36 points.", "The Curie–Weiss temperature is much rougher than an ordering temperature, and can have the wrong sign where couplings compete.", "A coupling's neighbours are the number of such pairs that an atom of its first site has, on average.", "With the same couplings, quantum spins S would have mean-field and Curie–Weiss temperatures (S + 1)/S times as large as these classical ones.", "For Cr, Mn, Fe and Ni, r²SCAN's couplings are about 1.2 to 2.2 times too strong (judging by Alaei et al., arXiv:2504.15764). Classical spins order too low, which partly hides that in the temperature.", "The remaining notes are on the crystal's structure and ground state.", "r²SCAN can choose the wrong magnetic order, or give one to a crystal that really has none."], "caution": "Some of these results are doubtful; see the notes after them.", "values": {"neel_temperature_K": 9.3, "mean_field_temperature_K": 21, "curie_weiss_temperature_K": -33, "model_keeps_the_order": true, "magnon_bandwidth_meV": 2.8, "fastest_magnon_speed_km_per_s": 2.3, "mean_spins_with_what_they_induce_μB": {"Mn": 5.0}, "chief_couplings": [{"pair": "Mn–Mn", "distance_Å": 5.42, "neighbours": 4, "spins": "half opposed", "J_meV": -0.74}, {"pair": "Mn–Mn", "distance_Å": 7.66, "neighbours": 4, "spins": "opposed", "J_meV": -1.39}]}, "structure": {"cell": {"a": 5.419, "c": 11.663}, "sites": [["Ag", "4d", 0, 0.5, 0.25], ["Mn", "2a", 0, 0, 0], ["Si", "2b", 0, 0, 0.5], ["S", "8i", 0.2265, 0.2265, 0.3927]], "relaxed_in": "r²SCAN", "starting_structure": "a calculated one from the Alexandria database"}, "ground_state": {"method": "r²SCAN", "program": "dft", "energy_above_hull_meV_per_atom": 10, "magnetic_order": "antiferromagnetic"}, "notes_on_the_results": {"notes": ["They are fitted to E = −Σ J e·e over pairs of unit vectors, so a positive J favours parallel spins. There are 3 couplings, out to 7.7 Å, which take in those of longer bonds. Of the couplings, 1 is too small to tell from none, and taken as none. The fit misses the energies by 0.11 meV per spin, where those energies span 7.1 meV per spin. So large a misfit could hide weak couplings that matter, so the results are rough.", "All of one atom's couplings add up to: Mn +5.55 meV. In such a sum each counts as positive where it favours this order. In the model, parallel spins lie 7.0 meV per spin above this order, with the structure held.", "In the model this order is stable against every small turn, so no spiral, canting or other order lies lower.", "In one direction its order has next to no stiffness, since its layers or chains are hardly coupled or since couplings cancel, and a lone layer or chain of such spins never quite orders. So the Monte Carlo's figure is only an estimate: the temperature at which the order spreads across the finite sample that was simulated, or across one of its layers. Whether and where the real crystal orders would depend on its anisotropy and on quantum fluctuations, which are left out.", "The magnons are from linear spin-wave theory without anisotropy. The long waves' speed in the slowest direction couldn't be settled.", "The remaining notes are on the crystal's structure and ground state.", "Without a U, the gap in r²SCAN of a compound with moments on an open d shell can be several times too narrow."]}, "run_times": {"this_property": ["r²SCAN single point, 6 runs (16 atoms, spin-polarised): from 20 s (32 k-points) to 34 s (30 k-points) on 4 vCPUs (AMD EPYC), summing to 2.7 min.", "r²SCAN single point, 6 runs (32 atoms, spin-polarised): from 17 s (3×3×3 k-mesh) to 35 s (18 k-points) on 16 vCPUs (AMD EPYC), summing to 2.5 min.", "UppASD, classical Heisenberg Monte Carlo temperature scan with the model's ground state and spin waves (2 spins and 8 couplings per cell, supercells of some thousands of spins): 20 s on 16 vCPUs (Intel Xeon).", "Together these used 55 vCPU-minutes."]}}